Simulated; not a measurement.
{"formula": "La3MnFeS7", "space_group": "P6_3", "property": "dielectric response", "method": {"name": "r²SCAN finite displacements for the vibrations and the Born charges, by forces and Berry phases, and HSE06 perturbation theory for the electronic permittivity, at 0 K, in its magnetic order", "program": "dft", "known_error": "In our tests of this method on magnetic insulators in which HSE06 gave a value, most of them with a U, the electronic permittivity was typically 5% from the measured one (12 crystals, whose mean errors reached 10%), and the static one typically 7% (15, many measured at room temperature, whose mean errors reached 21%)."}, "notes": ["Perturbation theory here doesn't take r²SCAN with spin, so the electronic permittivity is HSE06's, on the same structure.", "The indices and the reflectance, at normal incidence, hold well below the gap and above the vibrations, and the polarisability is by Clausius and Mossotti's relation. A single permittivity is a mean over directions, and the single index and the reflectance follow from the mean electronic permittivity. The principal indices are listed lowest first, and the birefringence is their spread.", "Tensors have x along a and y in the plane of a and b, and a Born tensor is that of the atom at its site's listed position, with a row for each direction of the field. An element's sites are numbered in the structure's order.", "The listed frequencies are harmonic, at Γ and transverse, with each degenerate set given once. Stability away from Γ wasn't calculated.", "The static permittivity is for a cell that keeps its shape, so it leaves out any part from a piezoelectric strain.", "The remaining notes are on the crystal's structure and ground state.", "r²SCAN can choose the wrong magnetic order, or give one to a crystal that really has none."], "caution": "Some of these results are doubtful; see the notes after them.", "structure": {"cell": {"a": 10.28, "c": 6}, "sites": [["La", "6c", 0.1396, 0.3755, 0], ["Mn", "2a", 0, 0, 0.2261], ["Fe", "2b", "1/3", "2/3", 0.5844], ["S", "2b", "1/3", "2/3", 0.2129], ["S", "6c", 0.0871, 0.2335, 0.4689], ["S", "6c", 0.1012, 0.5828, 0.7249]], "relaxed_in": "r²SCAN", "starting_structure": "a calculated one from the Materials Project"}, "values": {"static_permittivity": 19.2, "electronic_permittivity": 6.72, "ionic_permittivity": 12.5, "refractive_index": 2.59, "principal_refractive_indices": [2.588, 2.588, 2.601], "birefringence": 0.013, "reflectance_below_the_gap": 0.197, "electronic_polarisability_Å3_per_formula_unit": 43.0, "static_permittivity_tensor": [[16.8, 0, 0], [0, 16.8, 0], [0, 0, 24.2]], "electronic_permittivity_tensor": [[6.7, 0, 0], [0, 6.7, 0], [0, 0, 6.77]], "born_charges_e": [{"site": "La", "mean": 4.3, "tensor": [[3.61, -0.1, -0.42], [-0.03, 5.38, -0.62], [-0.26, -0.03, 3.9]]}, {"site": "Mn", "mean": 2.29, "tensor": [[2.0, -0.08, 0], [0.08, 2.0, 0], [0, 0, 2.86]]}, {"site": "Fe", "mean": 2.24, "tensor": [[2.08, 0.08, 0], [-0.08, 2.08, 0], [0, 0, 2.57]]}, {"site": "S1", "mean": -2.44, "tensor": [[-2.13, -0.02, 0], [0.02, -2.13, 0], [0, 0, -3.07]]}, {"site": "S2", "mean": -2.69, "tensor": [[-2.88, -0.01, -0.13], [-0.2, -2.31, 0.12], [-0.01, 0.14, -2.88]]}, {"site": "S3", "mean": -2.31, "tensor": [[-2.83, 0.08, 0], [0.18, -2.27, 0.3], [-0.22, 0.22, -1.81]]}], "infrared_active_frequencies_cm-1": [52, 70, 77, 91, 116, 138, 138, 140, 154, 164, 187, 188, 196, 204, 215, 230, 243, 262, 282, 333, 345, 376], "permittivity_that_each_adds": [0.71, 0.19, 0.87, 0.05, 0.3, 2.95, 1.76, 0.68, 0.58, 0.06, 1.05, 0.03, 1.29, 0.08, 0.59, 0.23, 0.55, 0.04, 0.03, 0.01, 0.34, 0.15], "other_optical_frequencies_cm-1": [70, 79, 81, 85, 104, 120, 130, 131, 158, 169, 176, 185, 185, 200, 214, 233, 241, 241, 248, 263, 264, 331, 357, 378], "highest_polar_longitudinal_frequency_cm-1": 394}, "ground_state": {"method": "r²SCAN", "program": "dft", "energy_above_hull_meV_per_atom": 0, "magnetic_order": "antiferromagnetic"}, "notes_on_the_results": {"notes": ["Of the 12.5 that the ions add to the mean permittivity, 2.95 comes from the vibration at 138 cm⁻¹ (kinetic energy 51% S and 44% Mn), 1.76 from that at 138 cm⁻¹ (41% La, 38% S and 16% Mn) and 1.29 from that at 196 cm⁻¹ (88% S). The lowest vibration that adds 0.1 or more is at 52 cm⁻¹ (76% La and 19% S), and adds 0.71. The polar vibrations' mean frequency, weighted by what each adds and taken over inverse squares, is 119 cm⁻¹.", "The lowest optical vibration's kinetic energy is 76% La and 19% S, and the highest one's 67% S and 33% Fe.", "Where the gap without exact exchange is narrow or closed, as it is here, HSE06's electronic permittivity can be far off.", "For comparison, the crystal was relaxed again and calculated wholly in PBEsol, with a U of 3.5 eV on Fe and 3.9 eV on Mn. Its volume there is 4.0% smaller. Its gap on the k-mesh is then 1.25 eV. That gives a mean electronic permittivity of 8.93 and a static one of 20.0, with the lowest vibration at 53 cm⁻¹. That relaxation, and any run in PBEsol with phonons or Berry phases, count in this record's times, but not in its values.", "The remaining notes are on the crystal's structure and ground state.", "Without a U, the gap in r²SCAN of a compound with moments on an open d shell can be several times too narrow."]}, "run_times": {"this_property": ["r²SCAN finite-difference Γ-point phonons with their ground state (24 atoms, 45 k-points, spin-polarised): 19 min on 16 vCPUs (AMD EPYC).", "r²SCAN single point with Berry-phase polarisation, 25 runs (24 atoms, 96 k-points, spin-polarised): 44 s to 2.3 min each on 16 vCPUs, summing to 33 min.", "HSE06 single point (24 atoms, 36 k-points, spin-polarised): 2.5 min on 16 vCPUs (AMD EPYC).", "HSE06 DFPT permittivity and Born charges with their ground state (24 atoms, 36 k-points, further k-points of its own for the field's response, spin-polarised): 16 min on 32 vCPUs (AMD EPYC).", "PBEsol+U single point (24 atoms, 36 k-points, spin-polarised): 52 s on 4 vCPUs (AMD EPYC).", "PBEsol+U single point (24 atoms, 112 k-points, spin-polarised): 29 s on 16 vCPUs (AMD EPYC).", "PBEsol+U relaxation (24 atoms, 36 k-points, spin-polarised, 6 steps): 43 s on 16 vCPUs (AMD EPYC).", "PBEsol+U single point with band energies, 4 runs (24 atoms, 112 k-points, spin-polarised): from 49 s (bands at 20 k-points) to 57 s (bands at 32 k-points) on 16 vCPUs (AMD EPYC), summing to 3.5 min.", "PBEsol+U DFPT Γ-point phonons, permittivity and Born charges with their ground state (24 atoms, 54 k-points, further k-points of its own for the field's response, spin-polarised): 5.8 min on 16 vCPUs (AMD EPYC).", "Together these used 26 vCPU-hours."]}}